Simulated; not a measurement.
{"formula": "HfV2F8", "space_group": "C2/m", "property": "magnetic ordering temperature, exchange couplings and magnons", "method": {"name": "r²SCAN+U (U = 1 eV on V) fit to collinear orders' energies, with a classical Monte Carlo", "program": "The DFT code and UppASD 6.0.2", "known_error": "On oxides and fluorides with a U it was mostly too low, and came within a quarter of the measured ordering temperature for 7 of 9 in our first test but only 1 of 11 in a second, where it gave 0.1 to 2 times the measured one, and it was far too high for a ferromagnetic iodide."}, "notes": ["The couplings are from the energies of collinear orders, with the relaxed crystal held. 16 runs were made, in cells of up to 22 atoms. The k-meshes have 32 to 72 points.", "The magnons are from linear spin-wave theory without anisotropy.", "The Curie–Weiss temperature is much rougher than an ordering temperature, and can have the wrong sign where couplings compete.", "A coupling's neighbours are the number of such pairs that an atom of its first site has, on average.", "With the same couplings, quantum spins S would have mean-field and Curie–Weiss temperatures (S + 1)/S times as large as these classical ones.", "With a U the couplings and magnons may still be too strong. Classical spins order too low, which can hide that in the temperature.", "The values leave out spin–orbit coupling.", "The remaining notes are on the crystal's structure and ground state.", "In our tests on five chlorides and bromides, the gap in r²SCAN with a U was up to 1.5 eV too narrow. We have tested no fluoride, whose gap may be several eV too narrow.", "r²SCAN+U can choose the wrong magnetic order, or give one to a crystal that really has none."], "caution": "Some of these results are doubtful; see the notes after them.", "values": {"neel_temperature_K": null, "mean_field_temperature_K": 119, "curie_weiss_temperature_K": -145, "model_keeps_the_order": true, "magnon_bandwidth_meV": 17, "fastest_magnon_speed_km_per_s": 5.4, "slowest_magnon_speed_km_per_s": 0.95, "mean_spins_with_what_they_induce_μB": {"V": 3.0}, "chief_couplings": [{"pair": "V–V", "distance_Å": 3.08, "neighbours": 1, "spins": "opposed", "J_meV": -21.1}, {"pair": "V–V", "distance_Å": 3.14, "neighbours": 1, "spins": "opposed", "J_meV": -12.9}, {"pair": "V–V", "distance_Å": 4.29, "neighbours": 2, "spins": "parallel", "J_meV": -1.7}, {"pair": "V–V", "distance_Å": 4.98, "neighbours": 2, "spins": "opposed", "J_meV": -0.1}]}, "structure": {"cell": {"a": 9.569, "b": 7.087, "c": 4.289, "beta": 93.86}, "sites": [["Hf", "2a", 0, 0, 0], ["V", "4i", 0.3823, 0, 0.7372], ["F", "4i", 0.1667, 0, 0.7446], ["F", "4i", 0.3998, 0, 0.2404], ["F", "8j", 0.0986, 0.2075, 0.246]], "relaxed_in": "r²SCAN+U (U = 1 eV on V)", "starting_structure": "a calculated one from the Alexandria database"}, "ground_state": {"method": "r²SCAN+U", "program": "dft", "energy_above_hull_meV_per_atom": 58, "magnetic_order": "antiferromagnetic"}, "notes_on_the_results": {"notes": ["They are fitted to E = −Σ J e·e over pairs of unit vectors, so a positive J favours parallel spins. There are 7 couplings, out to 7.1 Å, which take in those of longer bonds. Of the couplings, 3 are too small to tell from none, and taken as none. The fit has no separate term for 2 bonds within that reach, the shortest at 6.78 Å, so their couplings are either missing or taken in by others. The fit misses the energies by 0.11 meV per spin, where those energies span 34 meV per spin.", "All of one atom's couplings add up to: V +30.7 meV. In such a sum each counts as positive where it favours this order. In the model, parallel spins lie 34 meV per spin above this order, with the structure held.", "In the model this order is stable against every small turn, so no spiral, canting or other order lies lower.", "In a classical Monte Carlo (UppASD) it orders at 10 K, against 119 K in mean field. Its couplings of over a twentieth of the strongest join the spins only into chains. The Monte Carlo's figure then rests on what little holds the order together, and on the shape of the sample that was simulated, so it isn't given as a value. Whether and where the real crystal orders would also depend on quantum fluctuations and on the anisotropy, which is left out."]}, "run_times": {"this_property": ["r²SCAN+U single point, 11 runs (spin-polarised): from 14 s (11 atoms, 72 k-points) to 27 s (22 atoms, 36 k-points) on 4 vCPUs (AMD EPYC), summing to 4.0 min.", "r²SCAN+U single point, 5 runs (22 atoms, spin-polarised): from 9 s (32 k-points) to 17 s (36 k-points) on 16 vCPUs, summing to 58 s.", "UppASD, classical Heisenberg Monte Carlo temperature scan with the model's ground state and spin waves (2 spins and 6 couplings per cell, supercells of some thousands of spins): 16 s on 16 vCPUs (Intel Xeon).", "Together these used 36 vCPU-minutes."]}}